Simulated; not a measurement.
{"formula": "LiBaDyTe3", "space_group": "Cmcm", "property": "refractive index and optical absorption", "method": {"name": "r²SCAN+rVV10 by independent particles, moved to HSE06's gap, without excitons, local fields, phonons or spin–orbit coupling", "program": "our DFT code", "known_error": "We have no test with 4f electrons held in the core, and in our tests on 54 other crystals with direct gaps over 1.2 eV, it missed the refractive index measured below the gap by 3% on average."}, "notes": ["If p, d or f levels of Te form a band edge, spin–orbit coupling mixes them, which can brighten a weak or forbidden transition, though not one that parity forbids, and can shrink the spread between polarisations. The 4f electrons of Dy are held in the core, so every transition from or to them is missing, and the real crystal can absorb light below these onsets.", "The onsets share the error of HSE06's gap. In our tests on six semiconductors with 4f electrons in the core, HSE06's gap was narrower than the measured one, mostly an edge of absorption, by 0.35 eV on average and by up to 0.6.", "Coordinates of k are in the reciprocal axes of the conventional cell.", "The remaining notes are on the crystal's structure and ground state.", "Dy is calculated as trivalent, with its 4f electrons held in the core, so their moment and levels are left out. Its PAW file is pslibrary's, regenerated with an added f projector that was set by agreement with VASP.", "Without spin–orbit coupling, a narrow gap in r²SCAN+rVV10 of a compound of Sb, Te, Hg or Tl can be too wide as well as too narrow.", "With spin–orbit coupling a gap in r²SCAN+rVV10 is usually too narrow, so it needn't be nearer the real one than the gap without.", "The ground state's values with spin–orbit coupling are our DFT code's without it, plus the changes that VASP finds in r²SCAN, since our DFT code can't add it with our PAW files that hold 4f electrons in the core."], "caution": "Some of these results are doubtful; see the notes after them.", "structure": {"cell": {"a": 4.516, "b": 14.844, "c": 11.401}, "sites": [["Li", "4c", 0, 0.4712, 0.25], ["Ba", "4c", 0, 0.75, 0.25], ["Dy", "4a", 0, 0, 0], ["Te", "4c", 0, 0.0732, 0.25], ["Te", "8f", 0, 0.3634, 0.0562]], "relaxed_in": "r²SCAN+rVV10", "starting_structure": "a calculated one, made by putting other elements into a structure from the Materials Project or the Crystallography Open Database and relaxing it with the learned potential PET-OMat"}, "values": {"refractive_index_at_long_wavelengths": 2.64, "electronic_permittivity": 6.99, "refractive_index_at_589_nm": 3.01, "refractive_index_at_589_nm_by_polarisation": {"along a": 3.2, "along b": 2.89, "along c": 2.93}, "birefringence_at_long_wavelengths": 0.09, "birefringence_at_589_nm": 0.308, "abbe_number": null, "onset_of_direct_absorption_at_1_per_μm_eV": 2.16, "onset_above_band_gap_eV": 0.65, "onset_of_direct_absorption_at_10_per_μm_eV": 3.01, "direct_absorption_at_589_nm_per_μm": 0.11, "efficiency_of_an_ideal_solar_cell_0.5_μm_thick_by_direct_absorption_percent": 13.0}, "ground_state": {"method": "r²SCAN+rVV10", "program": "our DFT code", "energy_above_hull_meV_per_atom": 0, "magnetic_order_without_4f_moments": "none"}, "notes_on_the_results": {"notes": ["Every transition is moved up by 0.32 eV, which makes the least direct gap 1.72 eV, as in HSE06. The band gap in HSE06 is 1.51 eV, and without phonons nothing is absorbed between the two.", "The transition across r²SCAN+rVV10's least direct gap, at the zone-boundary point k = (0, 1, 0), is weak: its Kane energy 2|p|²/m is 0.06 eV, as a mean over polarisations (0.00 along a, 0.00 along b and 0.19 along c). The first transition at that point whose mean Kane energy is 1 eV or more lies 1.10 eV higher.", "Direct absorption that is under 1 per μm, but can still matter in a thick piece, begins at the least direct gap of 1.72 eV.", "Some polarisation reaches 1 per μm at 2.14 eV, and at 2.42 eV all of them do, a spread of 0.29 eV. By axis, it is first reached at 2.14 eV along a, 2.30 eV along b and 2.42 eV along c.", "Up to 9 eV, the mean ε₂, smoothed by 0.1 eV, has peaks of 11 at 3.8 eV and 11 at 5.3 eV.", "Light of 589 nm lies above the direct gap, so the index there is the real part of a complex one, which we haven't tested and which can change fast with the wavelength. The mean index rises by 0.2495 from 656 to 486 nm, for an Abbe number of 8.1, which doesn't count, since the crystal absorbs at or near those wavelengths.", "Sunlight (AM1.5G) offers 28.6 mA/cm² above the band gap of 1.51 eV, of which a film 500 nm thick on a mirror, with no reflection at its front, absorbs 11.9 by direct transitions. With only the radiative loss of a perfect absorber with that gap, a film's efficiency would be 13.0%.", "Spin–orbit coupling, which is left out, narrows the least direct gap by an estimated 0.14 eV, and may move the onsets by as much.", "The remaining notes are on the crystal's structure and ground state.", "The ground state's band edges weren't searched for again with spin–orbit coupling, so its gap with that may be too wide."]}, "run_times": {"this_property": ["Our DFT code, HSE06 single point (12 atoms, 48 k-points): 3.9 min on 16 vCPUs (Intel Xeon).", "Our DFT code, r²SCAN+rVV10 single point with independent-particle optics (12 atoms, 40 k-points, 20-point k-mesh for the optics, 159 bands, k·p interpolation between the k-points): 3.5 min on 4 vCPUs (Intel Xeon).", "Our DFT code, r²SCAN+rVV10 single point with independent-particle optics (12 atoms, 40 k-points, 1 k-point for the optics, 40 empty bands): 67 s on 4 vCPUs (Intel Xeon).", "Together these used 81 vCPU-minutes."]}}